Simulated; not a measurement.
{"formula": "Te", "space_group": "R-3m", "property": "refractive index and optical absorption", "method": {"name": "r²SCAN+rVV10 by independent particles, moved to HSE06's gap, without excitons, local fields, phonons or spin–orbit coupling", "program": "dft", "known_error": "In our test on PbTe, whose gap spin–orbit coupling nearly closes, this method falsely made it a solar cell of 28% efficiency."}, "notes": ["Local fields would lower the index and the absorption most for light polarised perpendicular to its layers. In our tests on four layered semiconductors, that index less the one within the layers was 0.2 to 0.6 too high, so a large birefringence may be half the real one, and a small one many times too small or of the wrong sign. If p, d or f levels of Te form a band edge, spin–orbit coupling mixes them, which can shrink the spread between polarisations.", "Coordinates of k are in the reciprocal axes of the conventional cell.", "The remaining notes are on the crystal's structure and ground state.", "The ground state's two gaps alone don't show whether spin–orbit coupling has inverted the bands.", "With spin–orbit coupling a gap in r²SCAN+rVV10 is usually too narrow, unless the bands are inverted, so it needn't be nearer the real one than the gap without."], "caution": "Some of these results are doubtful; see the notes after them.", "values": {"refractive_index_at_long_wavelengths": 5.75, "electronic_permittivity": 33.1, "refractive_index_at_589_nm": 5.31, "refractive_index_at_589_nm_by_polarisation": {"across c": 4.47, "along c": 6.72}, "birefringence_at_long_wavelengths": 0.266, "birefringence_at_589_nm": 2.245, "abbe_number": null, "onset_of_direct_absorption_at_1_per_μm_eV": 0.77, "onset_above_band_gap_eV": 0.31, "onset_of_direct_absorption_at_10_per_μm_eV": 0.98, "direct_absorption_at_589_nm_per_μm": 120, "efficiency_of_an_ideal_solar_cell_0.5_μm_thick_by_direct_absorption_percent": 11.3}, "measured": ["Measured on Te (P3221): electronic permittivity 36 (along c, handbook value).", "Measured on Te (trigonal, P3121): electronic permittivity 39 (along c).", "Measured on Te (P3121): refractive index 4.8 (single crystal, at 10600 nm, light polarisation listed as parallel, [100] acoustic wave).", "Measured on Te (trigonal, P3121): refractive index 4.9 (single crystal, in the basal plane, approximate, over 4 to 8 um).", "Measured on Te (P3121): refractive index 6.222 (along c, n_infinity, electronic long-wavelength limit).", "Measured on Te (P3121): refractive index 6.249 (single crystal, at 10200 nm, along c, 298 K).", "Measured on Te (P3121): refractive index 6.3 (single crystal, at 4000 nm, along c).", "Measured on Te (P3121): size of the birefringence 1.45 (single crystal)."], "structure": {"cell": {"a": 4.192, "c": 20.224}, "sites": [["Te", "3a", 0, 0, 0], ["Te", "6c", 0, 0, 0.2428]], "relaxed_in": "r²SCAN+rVV10", "starting_structure": "a calculated one from the Open Quantum Materials Database"}, "ground_state": {"method": "r²SCAN+rVV10", "program": "dft", "energy_above_hull_meV_per_atom": 88, "magnetic_order": "none"}, "notes_on_the_results": {"notes": ["Spin–orbit coupling takes much of HSE06's gap, so this spectrum, which lacks it, may be far from the real one.", "Every transition is moved up by 0.14 eV, which makes the least direct gap 0.47 eV, as in HSE06. That is also its band gap, to within 0.02 eV.", "The transition across r²SCAN+rVV10's least direct gap, at the zone-boundary point k = (0, 0, 1.5), is allowed: its Kane energy 2|p|²/m is 1.41 eV, as a mean over polarisations (0.00 across c and 4.2 along c).", "Some polarisation reaches 1 per μm at 0.66 eV, and at 0.78 eV all of them do, a spread of 0.12 eV. By axis, it is first reached at 0.78 eV across c and 0.66 eV along c.", "Up to 7 eV, the mean ε₂, smoothed by 0.1 eV, has peaks of 59 at 2.0 eV and 4.1 at 5.7 eV.", "Light of 589 nm lies above the direct gap, so the index there is the real part of a complex one, which we haven't tested and which can change fast with the wavelength. The mean index doesn't rise from 656 nm to 486, where it is 6.86 and 3.95, so it has no Abbe number.", "Sunlight (AM1.5G) offers 66.8 mA/cm² above the band gap of 0.46 eV, of which a film 500 nm thick on a mirror, with no reflection at its front, absorbs 59.2. With only the radiative loss of a perfect absorber with that gap, a film's efficiency would be 11.3%.", "Spin–orbit coupling, which is left out, narrows the least direct gap by 0.39 eV, and may move the onsets by as much. A solar cell's efficiency could be far from this one.", "Spin–orbit coupling may invert these bands, which would make this spectrum's edge false.", "The onsets share the error of HSE06's gap. In our tests on 27 semiconductors to which it gave under 1 eV, HSE06 missed the measured gap by 0.2 eV on average.", "The remaining notes are on the crystal's structure and ground state.", "The crystal lies 88 meV per atom above another structure of this formula, a measured one (COD 9008580) in space group P3_221, whose strongest bonds, judged by their lengths, form chains.", "In r²SCAN+rVV10, a gap as narrow as this crystal's is often half the real one, or less."]}, "run_times": {"this_property": ["HSE06 single point with band energies (3 atoms, 196 k-points, bands at 6 k-points): 21 s on 16 vCPUs (AMD EPYC).", "r²SCAN+rVV10 single point with independent-particle optics (3 atoms, 338 k-points, 169-point k-mesh for the optics, 43 bands, k·p interpolation between the k-points): 15 s on 4 vCPUs (AMD EPYC).", "r²SCAN+rVV10 single point with independent-particle optics (3 atoms, 338 k-points, 1 k-point for the optics, 5 empty bands): 7 s on 4 vCPUs (AMD EPYC).", "Together these used 7.1 vCPU-minutes."]}}